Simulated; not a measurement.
{"formula": "La2CuPN", "space_group": "P2_1/m", "property": "relaxed structure and formation energy", "method": {"name": "r²SCAN", "program": "dft", "known_error": "On compounds other than oxides and halides in our tests, it missed measured formation enthalpies by 0.06 eV per atom and volumes by 1.6% on average. Its competing phases and elements may have used any of our builds. Put on one zero, their energies agreed within 0.13 meV per atom in nine of ten, but about one magnetic run in fifty ended in another state."}, "notes": ["A learned potential took the relaxation's first steps, and DFT finished it. No distortion of lower symmetry was looked for, except any that an order of spins or orbitals brings, so the crystal may be unstable against one.", "The hull is built from a list of measured and predicted phases of these elements, in the same method. Most of those were relaxed by a learned potential and then loosely by DFT, which in a few left the potential's cell as it was.", "In our tests the cohesive energies of 22 transition metals missed by 0.4 eV per atom on average, and a compound carries its elements' errors in proportion.", "The states at the Fermi level are averaged over about 0.1 eV.", "A label such as La1 counts that element's sites, in the structure's order.", "The formation energy is relative to double hcp La, fcc Cu, black P (measured enthalpies usually start from red P or else from white P, which lies higher) and N₂ molecules.", "Our list of phases has no other structure of this formula, so none was compared."], "structure": {"cell": {"a": 6.526, "b": 3.907, "c": 8.276, "beta": 108.16}, "sites": [["La", "2e", 0.198, 0.25, 0.3856], ["La", "2e", 0.2167, 0.25, 0.9631], ["Cu", "2e", 0.5238, 0.25, 0.7462], ["P", "2e", 0.6781, 0.25, 0.3003], ["N", "2e", 0.8383, 0.25, 0.828]], "relaxed_in": "r²SCAN", "before_relaxation": {"source": "a calculated one from the Alexandria database", "space_group": "P2_1/m", "cell": {"a": 6.546, "b": 3.91, "c": 8.251, "beta": 107.97}, "sites": [["La", "2e", 0.196, 0.25, 0.3865], ["La", "2e", 0.2165, 0.25, 0.963], ["Cu", "2e", 0.5252, 0.25, 0.7457], ["P", "2e", 0.6802, 0.25, 0.3007], ["N", "2e", 0.8398, 0.25, 0.8281]]}}, "values": {"formation_energy_eV_per_atom": -1.244, "energy_above_hull_meV_per_atom": 97, "cohesive_energy_eV_per_atom": 5.23, "band_gap_eV": 0.0, "states_at_fermi_level_per_eV_per_atom": 0.43, "unenhanced_sommerfeld_coefficient_mJ_per_K2_per_mol_of_atoms": 1.01, "density_g_per_cm3": 6.4, "volume_Å3_per_atom": 20.05, "magnetic_order": "none", "dimensions_of_bonding": 3, "is_polar": false, "nearest_neighbours_Å": {"Cu–N": 1.95, "Cu–P": 2.32, "La–N": 2.37}, "neighbours": {"La1": "2 N at 2.60 Å (98° apart), 3 Cu (1 at 3.08 and 2 at 3.09 Å), 4 P (2 at 3.15, 1 at 3.24 and 1 at 3.42 Å) and 5 La (1 at 3.54, 2 at 3.82 and 2 at 3.91 Å) [LaN₂P₄ octahedron, angles 76 to 99°]", "La2": "3 N (1 at 2.37 and 2 at 2.71 Å), 3 Cu (1 at 3.08 and 2 at 3.15 Å), 3 P (2 at 3.16 and 1 at 3.41 Å) and 7 La at 3.54 to 3.91 Å [LaN₃P₃ octahedron, uneven bonds, angles 75 to 104°]", "Cu": "1 N at 1.95 Å, 2 P at 2.32 Å and 6 La (2 at 3.08, 2 at 3.09 and 2 at 3.15 Å) [CuNP₂ trigonal plane]", "P": "2 Cu at 2.32 Å (115° apart) and 5 La (2 at 3.15, 2 at 3.16 and 1 at 3.24 Å)", "N": "1 Cu at 1.95 Å and 5 La (1 at 2.37, 2 at 2.60 and 2 at 2.71 Å)"}, "shortest_distances_of_other_pairs_Å": {"Cu–Cu": 3.91}, "lowest_mixture_of_other_formulas": [{"formula": "LaN", "space_group": "I4mm", "share_of_atoms": 0.4, "formation_energy_eV_per_atom": -1.531, "structure_is_from": "our own calculations"}, {"formula": "LaP", "space_group": "Fm-3m", "share_of_atoms": 0.4, "formation_energy_eV_per_atom": -1.823, "structure_is_from": "the Materials Project"}, {"formula": "Cu", "share_of_atoms": 0.2}], "energy_above_that_mixture_meV_per_atom": 97}, "notes_on_the_results": {"notes": ["Through its 4 P and 2 N, La1 shares a face with 1 La, edges with 9 La and 3 Cu, and corners with 11 La (La–N/P–La 124 to 168°) and 4 Cu. Through its 3 P and 3 N, La2 shares a face with 1 La, edges with 9 La and 3 Cu, and corners with 9 La (La–N/P–La 124 to 168°) and 3 Cu. Through its 2 P and 1 N, Cu shares edges with 6 La, and corners with 7 La and 2 Cu (Cu–P–Cu 115°).", "The LaN in the mixture lies 12 meV per atom below a measured form, which is in space group Fm-3m (COD 1537959).", "No lower state came from starting with parallel or opposed spins."]}, "run_times": {"relaxation_and_ground_state": ["The learned potential PET-MAD, first guess at the structure, which DFT may not use (10 atoms): 10 s on 4 vCPUs (AMD EPYC).", "r²SCAN single point, 3 runs (10 atoms): from 13 s (144 k-points, light settings) to 19 s (50 k-points, spin-polarised) on 4 vCPUs (AMD EPYC), summing to 45 s.", "r²SCAN single point, 9 runs: from 8 s (10 atoms, 144 k-points, spin-polarised, light settings) to 21 s (20 atoms, 72 k-points, spin-polarised, light settings) on 16 vCPUs (AMD EPYC), summing to 1.9 min.", "r²SCAN relaxation (10 atoms, 200 k-points, 6 steps): 15 s on 16 vCPUs (AMD EPYC).", "r²SCAN single point with band energies (10 atoms, 200 k-points, bands at 324 k-points): 18 s on 16 vCPUs (AMD EPYC).", "Together these used 43 vCPU-minutes."]}}